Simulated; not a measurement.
{"formula": "(NH4)2CrF6", "space_group": "P-3m1", "property": "relaxed structure and formation energy", "method": {"name": "r²SCAN+U+rVV10 (U = 1 eV on Cr)", "program": "dft", "known_error": "On molecular and organic crystals with hydrogen in our tests, none with a Hubbard U, it put 14 formation energies 0.1 eV per atom below their measured enthalpies, and made volumes 5% too small, on average. Its competing phases and elements may have used any of our builds. Put on one zero, their energies agreed within 0.13 meV per atom in nine of ten, but about one magnetic run in fifty ended in another state."}, "notes": ["The hull is built from a list of measured and predicted phases of these elements, in the same method. Most of those were relaxed by a learned potential and then loosely by DFT, which in a few left the potential's cell as it was.", "The energies of the metals with a U, and of O₂, F₂ and Cl₂, each have a shift that is fitted to measured formation enthalpies.", "In our tests on fluorides of Cr and Co, the method favoured the metal's higher valence by about 0.2 eV per metal atom, which bears on the energy above the hull.", "The formation energy leaves out zero-point energy, which matters with so much hydrogen, and in our tests those of compounds rich in N–H bonds lay 0.06 to 0.19 eV per atom below their measured enthalpies.", "A label such as H1 counts that element's sites, in the structure's order.", "The formation energy is relative to N₂ molecules, H₂ molecules, Cr's fitted energy and F₂'s fitted energy.", "Our list of phases has no other structure of this formula, so none was compared.", "In our tests on five chlorides and bromides, the gap in r²SCAN with a U was up to 1.5 eV too narrow. We have tested no fluoride, whose gap may be several eV too narrow.", "r²SCAN+U+rVV10 can choose the wrong magnetic order, or give one to a crystal that really has none."], "caution": "Some of these results are doubtful; see the notes after them.", "structure": {"cell": {"a": 5.787, "c": 4.605}, "sites": [["N", "2d", "1/3", "2/3", 0.2956], ["H", "2d", "1/3", "2/3", 0.0736], ["H", "6i", 0.2373, 0.7627, 0.3702], ["Cr", "1a", 0, 0, 0], ["F", "6i", 0.15, 0.85, 0.7737]], "relaxed_in": "r²SCAN+U+rVV10 (U = 1 eV on Cr)", "before_relaxation": {"source": "a calculated one from the Open Quantum Materials Database", "space_group": "P-3m1", "cell": {"a": 5.589, "c": 4.473}, "sites": [["N", "2d", "1/3", "2/3", 0.2977], ["H", "2d", "1/3", "2/3", 0.0682], ["H", "6i", 0.2341, 0.7659, 0.3789], ["Cr", "1a", 0, 0, 0], ["F", "6i", 0.1566, 0.8434, 0.7684]]}}, "values": {"formation_energy_eV_per_atom": -1.519, "energy_above_hull_meV_per_atom": 60, "band_gap_eV": 1.1, "gap_is_direct": false, "least_direct_gap_eV": 1.13, "density_g_per_cm3": 2.51, "volume_Å3_per_atom": 7.86, "magnetic_order": "ferromagnetic", "kind_of_order_is_decided_in_this_method": false, "net_moment_μB_per_formula_unit": 2.0, "dimensions_of_bonding": 0, "is_polar": false, "nearest_neighbours_Å": {"N–H": 1.02, "Cr–F": 1.83}, "neighbours": {"N": "4 H at 1.02 Å", "H1": "1 N at 1.02 Å, facing 3 F at 2.30 Å (N–H···F 127°)", "H2": "1 N at 1.02 Å, facing 1 F at 2.05 Å (N–H···F 135°)", "Cr": "6 F at 1.83 Å [CrF₆ octahedron]", "F": "1 Cr at 1.83 Å"}, "lowest_mixture_of_other_formulas": [{"formula": "NH4CrF4", "space_group": "P4_2/mbc", "share_of_atoms": 0.458, "formation_energy_eV_per_atom": -1.826, "structure_is_by_analogy": true}, {"formula": "NH4(HF)3F", "space_group": "R3c", "share_of_atoms": 0.314, "formation_energy_eV_per_atom": -1.356, "structure_is_from": "the Materials Project"}, {"formula": "(NH4)2CrF5", "space_group": "P2_1/c", "share_of_atoms": 0.209, "formation_energy_eV_per_atom": -1.518, "structure_is_by_analogy": true}, {"formula": "N2", "share_of_atoms": 0.02}], "energy_above_that_mixture_meV_per_atom": 60}, "notes_on_the_results": {"notes": ["DFT reaches this structure both by itself and after a learned potential has taken the relaxation's first steps. No distortion of lower symmetry was looked for, except any that an order of spins or orbitals brings, so the crystal may be unstable against one.", "Another state ties with parallel spins, which are shown by convention.", "The lowest orders that were compared lie within 1 meV per magnetic atom of each other, so in this method the crystal would order only below about 10 K, if at all, unless other pairs of spins couple more strongly.", "The strongest bonds, judged by their lengths, form separate CrF₆ and NH₄ groups, and the shortest contact between those is H–F at 2.05 Å. Between atoms other than H it is N–F at 2.87 Å.", "The magnetic order is undecided, since the lowest states are too close to rank with confidence.", "The gap depends on the order: in r²SCAN+U+rVV10 and on the same k-points, another state, with opposed spins and no net moment, has a gap that is 0.12 eV wider.", "Occupations of the d shells' natural orbitals, out of 1 for each spin, with U = 1 eV on Cr: Cr, majority 0.97 × 2, 0.33 × 2, 0.27 and minority 0.29 × 2, 0.19, 0.15 × 2.", "The electrons with a U may settle in several states, and this is the lowest that a search found in this cell.", "The band gap is indirect, from M to Γ. Both edges of the gap belong to the majority spin. The least direct gap within one spin lies at M."]}, "run_times": {"relaxation_and_ground_state": ["The learned potential PET-OMat, first guess at the structure, which DFT may not use (17 atoms): 5 s on 4 vCPUs (AMD EPYC).", "r²SCAN+U+rVV10 single point, 9 runs (spin-polarised): from 11 s (17 atoms, 80 k-points) to 27 s (34 atoms, 36 k-points, light settings) on 4 vCPUs (Intel Xeon), summing to 2.3 min.", "r²SCAN+U+rVV10 single point, 2 runs (34 atoms, spin-polarised, light settings): 8 s (40 k-points) and 10 s (36 k-points) on 16 vCPUs (Intel Xeon).", "r²SCAN+U+rVV10 search for the lowest filling of the orbitals, 3 runs (17 atoms, 36 k-points, spin-polarised, light settings): 16 to 88 s each on 4 vCPUs (Intel Xeon), summing to 3.1 min.", "r²SCAN+U+rVV10 relaxation, 4 runs (spin-polarised): from 9 s (17 atoms, 60 k-points, 7 steps) to 24 s (34 atoms, 192 k-points, 2 steps) on 16 vCPUs (Intel Xeon), summing to 59 s.", "r²SCAN+U+rVV10 single point (17 atoms, 80 k-points, light settings): 15 s on 4 vCPUs (Intel Xeon).", "r²SCAN+U+rVV10 single point with band energies, 2 runs (17 atoms, 384 k-points, spin-polarised): 10 s (bands at 9 k-points) and 13 s (bands at 68 k-points) on 16 vCPUs (Intel Xeon).", "Together these used 50 vCPU-minutes."]}}